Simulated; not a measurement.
{"formula": "Rb2Zn2AsP", "space_group": "P-6m2", "property": "point defect", "of": {"defect": "As vacancy"}, "method": {"name": "r²SCAN+rVV10 supercell at one k-point, searched from several starting structures in PBEsol, corrected for its size, and set against HSE06's band edges", "program": "VASP 6.6.1, with our DFT code for the band edges and the permittivity, and pydefect 0.10.1 for the correction", "known_error": "Seven anion vacancies' levels were 0.6 eV from measured ones on average; formation energies were 0.5 eV off for Schottky and Frenkel pairs, nearly all in halides, and a like calculation of neutral oxygen vacancies was 0.8 eV off."}, "notes": ["Charges from +3 to −3 were calculated, in a supercell of 54 atoms whose images lie 10.8 Å apart. There, at one mean-value k-point, away from Γ, VASP relaxed 21 defect structures with PBEsol, and then, with r²SCAN+rVV10, the best at each charge that the defect held. A relaxation stops, often at its first step in the second functional, once it is predicted to gain under 4 meV more in the first or 8 meV in the second, and that gain is counted. One that runs out of steps may have up to 50 meV left. The size correction (after Kumagai and Oba) uses a static permittivity of 6.7 to 13.0 by axis.", "Each charge's spin was chosen at a k-point that splits degenerate levels, and in PBEsol unless another came close there, so a higher one may be the true one. Only the nearest neighbours are listed, so longer bonds may be left out."], "caution": "Some of these results are doubtful; see the notes after them.", "structure": {"cell": {"a": 4.144, "c": 10.777}, "sites": [["Rb", "2g", 0, 0, 0.2472], ["Zn", "1c", "1/3", "2/3", 0], ["Zn", "1f", "2/3", "1/3", 0.5], ["As", "1d", "1/3", "2/3", 0.5], ["P", "1e", "2/3", "1/3", 0]], "relaxed_in": "r²SCAN+rVV10", "starting_structure": "a calculated one from the Open Quantum Materials Database"}, "values": {"host_band_gap_eV": 1.18, "stable_charges": null, "transition_levels": [{"charges": "+1/0", "above_valence_band_eV": null, "below_conduction_band_eV": null}, {"charges": "0/-1", "above_valence_band_eV": null, "below_conduction_band_eV": null}], "formation_energy_with_fermi_level_at_valence_band_top_eV": {"+2": 1.92, "+1": 1.52, "0": null, "-1": 3.24, "-2": 4.5}, "formation_energy_with_fermi_level_in_mid_gap_eV": null, "growth_for_these_energies": {"favours_the_defect": "most", "chemical_potentials_from_elements_at_0_K_eV": {"As": -1.38}, "in_equilibrium_with": ["the phases into which the crystal would decompose, in its place", "solid RbZnAs (structure by analogy)", "solid RbZn₁₃ from the Materials Project", "solid Rb₄ZnAs₂ (structure by analogy)"]}, "opposite_growth": {"chemical_potentials_from_elements_at_0_K_eV": {"As": -0.35}, "in_equilibrium_with": ["the phases into which the crystal would decompose, in its place", "solid RbZnAs (structure by analogy)", "solid RbZnP (structure by analogy)", "solid Rb₃P₇ (structure by analogy)", "solid ZnP₂ from the Materials Project"], "adds_to_formation_energy_eV": 1.03}, "unpaired_electrons": {"+1": 0, "0": 1, "-1": 2}}, "ground_state": {"method": "r²SCAN+rVV10", "program": "our DFT code", "energy_above_hull_meV_per_atom": 7, "magnetic_order": "none"}, "notes_on_the_results": {"notes": ["Aligned by the mean electrostatic potential, HSE06's valence-band top lies 0.23 eV below r²SCAN+rVV10's, and its conduction-band bottom 0.14 eV above r²SCAN+rVV10's, whose gap is 0.81 eV with the supercell's settings. Unless it is said below, a deep level stays put while those edges move, so its depth changes by that edge's shift.", "At a charge of +1, its 3 nearest Zn (at first 2.39 Å away) move by up to 0.2 Å outwards and 0.1 Å inwards. At a charge of −1, with two unpaired electrons and 41% of the atoms' spin on three Zn, one Zn atom nearby moves 2.5 Å, into the empty site, and then has 2 Zn at 2.41 Å. At a charge of 0 the defect has the localised electron. 22% of its orbital is on one Zn, with 14% on another Zn and 14% in all on two As nearby. The first Zn's 2 bonds to As, of 2.34 Å, lengthen by 0.13 Å. The angle between those two bonds closes from 132° to 113°.", "These energies put the crystal 7 meV per atom above its competing phases of other formulas, which is within the functional's error, so it is taken as level with them, which narrows the chemical potentials' range or fixes them.", "The following capture's numbers are only for information, and aren't settled, since the energy of one of its two charges isn't. At a charge of 0 the defect can capture a hole from the valence-band top, which frees 0.77 eV. The atoms then move, by 4.9 amu^½ Å in mass-weighted distance, and give 0.36 eV to phonons, so the emission peaks at 0.41 eV. Of that relaxation, 0.09 eV is the correction for the cell's size, mostly for the ions' polarisation beyond it. The motion and its forces are only those within the cell. By the forces that set off that motion, the phonons' mean energy is 15 meV, and so the Huang–Rhys factor is 24. That makes the band 0.17 eV wide at half its height in the cold, and 0.33 eV at 300 K. The two states' parabolas cross 0.11 eV up, which is the classical barrier to capture without light. Any error in HSE06's gap passes into these energies.", "At a charge of 0 the electron is loosely trapped. In our tests such ones came out up to 1.1 eV deeper than in HSE06, so that charge's energy and levels aren't settled. That charge may be the lowest in mid-gap, so the energy there isn't settled.", "These numbers aren't settled, and are only for information. The charges that came out stable are +1, 0 and −1. With the Fermi level at the valence-band top, the formation energy came out at 2.65 eV at a charge of +3 and 2.29 eV at 0. A localised carrier's energy is from an orbital of the distorted cell without it, and moves with its band edge from r²SCAN to HSE06. Counted from the valence-band top, the runs put the level (+1/0) at 0.77 eV and the level (0/−1) at 0.95 eV. In mid-gap the formation energy came out at 2.11 eV.", "With the Fermi level at the valence-band top, the formation energy is 6.88 eV at a charge of −3. By these runs that charge is never stable, and in a larger cell the defect may not keep it.", "The remaining notes are on the crystal's structure and ground state.", "At its size, the gap in r²SCAN+rVV10 is typically 20 to 40% too narrow, by our tests, and can be under half the real one."]}, "run_times": {"this_property": ["Our DFT code, r²SCAN single point, 2 runs (6 atoms): 12 s (324 k-points) and 13 s (108 k-points) on 4 vCPUs (Intel Xeon).", "Our DFT code, r²SCAN single point with band energies, 3 runs (6 atoms): from 11 s (192 k-points, bands at 3 k-points) to 33 s (192 k-points, bands at 87 k-points) on 4 vCPUs (Intel Xeon), summing to 56 s.", "Our DFT code, HSE06 single point with band energies (6 atoms, 147 k-points, bands at 1 k-point): 38 s on 16 vCPUs (Intel Xeon).", "Our DFT code, r²SCAN DFPT Γ-point phonons, permittivity and Born charges with their ground state (6 atoms, 192 k-points, 3,200-point k-mesh for the density and further k-points of its own for the field's response): 1.7 min on 16 vCPUs (Intel Xeon).", "pydefect, finite-size charge corrections, 29 runs: 2 to 3 s each on 4 vCPUs, summing to 73 s.", "Its runs, timed or not, include those on the perfect crystal, and any on an element, but not those behind its hull of competing phases."]}}